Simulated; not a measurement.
{"formula": "Zr3Te", "space_group": "I-4", "property": "Bader charges", "method": {"name": "r²SCAN, with Bader's analysis of the density", "program": "our DFT code", "known_error": "In our tests on over 100 crystals, our DFT code's and VASP's mean charges of an element differed by 0.01 e in the median, and by about 0.3 e at most, in perchlorates, where our DFT code's match a calculation with all the electrons."}, "notes": ["Sites are numbered by element in the order of the structure's list, and are given only where an element's atoms differ by 0.05 e or more.", "A Bader charge is not an oxidation state: in a salt it's usually smaller, and in an alloy it also counts how the atoms share the space.", "Our own script averages the atoms' charges, and gives any maximum of the density on a bond between two like atoms of a non-metal or metalloid to those atoms.", "Electrons between the atoms, as in an electride, count as an atom's unless the density has a maximum there.", "The values leave out spin–orbit coupling."], "values": {"mean_charges_e": {"Zr": 0.58, "Te": -1.75}, "charges_of_unlike_sites_e": {"Zr1": 0.78, "Zr2": 0.48, "Zr3": 0.49}, "mean_basin_volumes_Å3": {"Zr": 20.5, "Te": 30.3}}, "structure": {"cell": {"a": 11.392, "c": 5.664}, "sites": [["Zr", "8g", 0.0195, 0.1414, 0.2276], ["Zr", "8g", 0.0823, 0.6032, 0.0386], ["Zr", "8g", 0.1856, 0.7171, 0.4871], ["Te", "8g", 0.0329, 0.2113, 0.7264]], "relaxed_in": "r²SCAN", "starting_structure": "a calculated one from the Materials Project"}, "ground_state": {"method": "r²SCAN", "program": "our DFT code", "energy_above_hull_meV_per_atom": 0, "magnetic_order": "none"}, "run_times": {"this_property": ["Our DFT code, r²SCAN single point with Bader charges (16 atoms, 320 k-points): 49 s on 16 vCPUs (AMD EPYC)."]}}